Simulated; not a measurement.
{"formula": "GaAlS3", "space_group": "Cmc2_1", "property": "electronic permittivity and Born charges", "method": {"name": "HSE06 perturbation theory, with the ions held, on the structure from r²SCAN+rVV10", "program": "dft", "known_error": "In our tests of HSE06 on 19 crystals without moments, the electronic permittivity was typically 2% from the measured one, and at worst 35% too low."}, "notes": ["The indices and the reflectance, at normal incidence, hold well below the gap and above the vibrations, and the polarisability is by Clausius and Mossotti's relation. A single permittivity is a mean over directions, and the single index and the reflectance follow from the mean electronic permittivity. The principal indices are listed lowest first, and the birefringence is their spread.", "Tensors have x along a and y in the plane of a and b, and a Born tensor is that of the atom at its site's listed position, with a row for each direction of the field. An element's sites are numbered in the structure's order.", "The structure's stability wasn't tested in HSE06.", "The remaining notes are on the crystal's structure and ground state.", "The gap in r²SCAN+rVV10 is typically 20 to 30% too narrow, by our tests."], "caution": "Some of these results are doubtful; see the notes after them.", "values": {"electronic_permittivity": 5.42, "refractive_index": 2.33, "principal_refractive_indices": [2.126, 2.382, 2.462], "birefringence": 0.335, "reflectance_below_the_gap": 0.159, "electronic_polarisability_Å3_per_formula_unit": 13.9, "electronic_permittivity_tensor": [[5.67, 0, 0], [0, 4.52, 0], [0, 0, 6.06]], "born_charges_e": [{"site": "Ga", "mean": 2.5, "tensor": [[2.77, 0, 0], [0, 1.71, -0.06], [0, -0.22, 3.02]]}, {"site": "Al", "mean": 3.07, "tensor": [[3.54, 0, 0], [0, 2.28, 0.43], [0, 0.05, 3.39]]}, {"site": "S1", "mean": -1.84, "tensor": [[-1.93, 0, 0], [0, -1.03, -0.28], [0, -0.43, -2.56]]}, {"site": "S2", "mean": -2.02, "tensor": [[-1.94, 0, 0], [0, -1.92, -0.19], [0, -0.32, -2.21]]}, {"site": "S3", "mean": -1.71, "tensor": [[-2.44, 0, 0], [0, -1.04, -0.09], [0, -0.2, -1.64]]}]}, "structure": {"cell": {"a": 3.599, "b": 18.502, "c": 5.874}, "sites": [["Ga", "4a", 0, 0.1181, 0], ["Al", "4a", 0, 0.3294, 0.0599], ["S", "4a", 0, 0.1112, 0.3766], ["S", "4a", 0, 0.2263, 0.7971], ["S", "4a", 0, 0.4322, 0.3275]], "relaxed_in": "r²SCAN+rVV10", "starting_structure": "a calculated one from the Alexandria database"}, "ground_state": {"method": "r²SCAN+rVV10", "program": "dft", "energy_above_hull_meV_per_atom": 5, "magnetic_order": "none"}, "notes_on_the_results": {"notes": ["Those differ slightly, which adds to the error of any difference between the runs, and can by itself fail a check.", "The field's k-mesh was a little too coarse. So HSE06's response is corrected by two thirds of the change that r²SCAN shows from that mesh to a converged one, since HSE06's electronic permittivity changed by about that share in our tests. Uncorrected, the mean electronic permittivity is 5.28.", "Light that passes straight through the layers has indices of 2.382 and 2.462, which differ by 0.080.", "The remaining notes are on the crystal's structure and ground state.", "The crystal lies 5 meV per atom above another structure of this formula, one built by analogy with a form of GaCrSe₃, in space group Pnma."]}, "run_times": {"this_property": ["HSE06 single point (10 atoms, 20 k-points): 8 s on 16 vCPUs (Intel Xeon).", "HSE06 DFPT permittivity and Born charges with their ground state (10 atoms, 20 k-points): 4.3 min on 16 vCPUs (Intel Xeon).", "r²SCAN DFPT permittivity and Born charges with their ground state (10 atoms, 20 k-points): 52 s on 4 vCPUs (Intel Xeon).", "r²SCAN DFPT permittivity and Born charges with their ground state (10 atoms, 60 k-points, further k-points of its own for the field's response): 15 s on 16 vCPUs (AMD EPYC).", "Together these used 79 vCPU-minutes."]}}